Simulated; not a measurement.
{"formula": "Cs3Tb2DyS6", "space_group": "C2/m", "property": "point defect", "of": {"defect": "Mg on Tb's site"}, "method": {"name": "HSE06 supercell at one k-point, with the atoms held where r²SCAN+rVV10 left them after a search in PBEsol, and corrected for its size", "program": "VASP 6.6.1, with our DFT code for the band gap and the permittivities, and pydefect 0.10.1 for the correction", "known_error": "Only two deep acceptors' levels were checked, which were 0.06 and 0.13 eV deeper than measured; it binds localised holes less deeply than our study in r²SCAN, by up to 2 eV in the widest gaps."}, "notes": ["Charges from +3 to −1 were calculated, in a supercell of 48 atoms whose images lie 11.7 Å apart. There, at one mean-value k-point, away from Γ, VASP relaxed 14 defect structures with PBEsol, and then, with r²SCAN+rVV10, the best at each charge that the defect held. A relaxation stops, often at its first step in the second functional, once it is predicted to gain under 4 meV more in the first or 8 meV in the second, and that gain is counted. One that runs out of steps may have up to 50 meV left. The size correction (after Kumagai and Oba) uses a static permittivity of 8.8 to 13.4 by axis.", "VASP then ran HSE06 on three of the defect's structures and on the perfect cell, with the atoms held. Those are the states that were stable in r²SCAN or might become so, and the hybrid hasn't tested any other charge. The valence-band top is the perfect cell's highest level, moved by r²SCAN's step from its k-point to the true top, and the gap of 3.0 eV is HSE06's by our DFT code. The 4f electrons of Tb and Dy are held in the core, so any band edge, level or trapping that they would bring is left out.", "This Mg has no valence electron left to give once the defect's charge is −1, so at +1 the further holes are on the host's atoms. Only the nearest neighbours are listed, so longer bonds may be left out.", "The remaining notes are on the crystal's structure and ground state.", "Tb and Dy are calculated as trivalent, with their 4f electrons held in the core, so those moments and levels are left out. Their PAW files are pslibrary's, regenerated with an added f projector that was set by agreement with VASP.", "The gap in r²SCAN+rVV10 is usually too narrow, but the 4f levels that are left out, above all Pr's and Tb's, can really lie inside a wide gap, and make the real one narrower still."], "caution": "Some of these results are doubtful; see the notes after them.", "values": {"host_band_gap_eV": 2.99, "stable_charges": [1, -1], "transition_levels": [{"charges": "+1/-1", "above_valence_band_eV": 0.74, "below_conduction_band_eV": 2.25}]}, "structure": {"cell": {"a": 7.043, "b": 12.2, "c": 8.36, "beta": 106.31}, "sites": [["Cs", "2a", 0, 0, 0], ["Cs", "4g", 0, 0.3331, 0], ["Tb", "4h", 0, 0.1666, 0.5], ["Dy", "2d", 0, 0.5, 0.5], ["S", "4i", 0.2291, 0, 0.6835], ["S", "8j", 0.2271, 0.334, 0.6833]], "relaxed_in": "r²SCAN+rVV10", "starting_structure": "a calculated one from the Alexandria database"}, "ground_state": {"method": "r²SCAN+rVV10", "program": "our DFT code", "energy_above_hull_meV_per_atom": 3, "magnetic_order_without_4f_moments": "none"}, "notes_on_the_results": {"notes": ["As the Fermi level rises through the gap, the defect's charge goes from +1 to −1. (+1/−1) lies 0.74 eV above the valence-band top and 2.25 eV below the conduction-band bottom. It takes more than one electron at once (negative U), and there the charge 0 lies 0.39 eV higher.", "Counting from the valence-band top, the study from r²SCAN+rVV10's energies, in the same gap, has (+1/0) at 0.54 eV; (0/−1) at 0.64 eV. That study's energy at a charge of 0 isn't plain r²SCAN's, whose self-interaction tends to spread a carrier. The trapped hole's energy is taken from its orbital, as calculated in the same structure without that carrier.", "At a charge of −1, it has 6 S at 2.72 to 2.78 Å, where Tb had 6 S at 2.77 Å. At a charge of +1, it has 6 S at 2.48 to 2.84 Å, where Tb had 6 S at 2.77 Å, and lies 0.5 Å off the site, and 2 S atoms have moved 0.8 Å towards the defect's site, and two S have formed a bond of 2.14 Å.", "With self-interaction taken out, the study in r²SCAN traps a hole 0.64 eV from the valence-band top, at a charge of 0. Methods can differ by half an eV or more on such a carrier, even on one structure.", "HSE06 often makes so wide a gap too narrow, by a few tenths of an eV or, in the widest, by over 2 eV, so levels may lie further from one edge or both than is given, and one just inside the true gap may be missed."]}, "run_times": {"this_property": ["Our DFT code, r²SCAN single point, 2 runs (12 atoms): 14 s (30 k-points) and 31 s (108 k-points) on 4 vCPUs (Intel Xeon).", "Our DFT code, r²SCAN single point with band energies, 2 runs (12 atoms, 30 k-points): 10 s (bands at 51 k-points) and 17 s (bands at 77 k-points) on 16 vCPUs (Intel Xeon).", "Our DFT code, r²SCAN single point with band energies, 2 runs (12 atoms): 23 s (4×4×4 k-mesh, bands at 4 k-points) and 28 s (30 k-points, bands at 36 k-points) on 4 vCPUs (Intel Xeon).", "Our DFT code, HSE06 single point with band energies (12 atoms, 30 k-points, bands at 3 k-points): 3.1 min on 16 vCPUs (Intel Xeon).", "Our DFT code, r²SCAN DFPT Γ-point phonons, permittivity and Born charges with their ground state (12 atoms, 48 k-points, 4×4×4 k-mesh for the field's response in a reduced basis, 288-point k-mesh for the sum of the electric susceptibility): 9.8 min on 16 vCPUs (Intel Xeon).", "pydefect, finite-size charge corrections, 21 runs: 1 to 3 s each on 4 vCPUs (AMD EPYC), summing to 29 s.", "Its runs, timed or not, include those on the perfect crystal, and the semilocal search for the defect's structures."]}}